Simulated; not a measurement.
{"formula": "Ba2Sb2O5", "space_group": "P2_1/c", "property": "lattice thermal conductivity", "of": {"temperature_K": 600}, "method": {"name": "the phonons' Boltzmann equation with three-phonon, four-phonon and isotope scattering, and wave-like tunnelling between branches, on forces from r²SCAN", "program": "The DFT code, phono3py 4.13 and FourPhonon 1.3, with our own scripts for the force constants", "known_error": "In our tests near 300 K, some in PBEsol, crystals that were too anharmonic for this method or had imaginary modes came out at 0.3 to 4 times the measured value."}, "notes": ["The crystal is taken as perfectly ordered, and any mixing of its elements on one kind of site, as in a solid solution, would usually lower the conductivity, and greatly if their masses differ widely.", "Wavevectors q are in the reciprocal axes of the conventional cell.", "The values leave out spin–orbit coupling.", "The remaining notes are on the crystal's structure and ground state.", "The gap in r²SCAN is typically 20 to 30% too narrow, by our tests."], "caution": "Some of these results are doubtful; see the notes after them.", "structure": {"cell": {"a": 7.213, "b": 7.579, "c": 5.968, "beta": 95.42}, "sites": [["Ba", "4e", 0.3572, 0.0764, 0.2391], ["Sb", "4e", 0.1365, 0.6149, 0.242], ["O", "2a", 0, 0, 0], ["O", "4e", 0.3087, 0.0808, 0.7179], ["O", "4e", 0.3145, 0.7409, 0.4568]], "relaxed_in": "r²SCAN", "starting_structure": "a guess, made by putting other elements into another crystal's structure, and relaxing or resizing it with learned potentials"}, "values": {"conductivity_W_per_m_K": null}, "ground_state": {"method": "r²SCAN", "program": "dft", "energy_above_hull_meV_per_atom": 52, "magnetic_order": "none"}, "notes_on_the_results": {"notes": ["The conductivity isn't settled, since at 600 K the calculated widths of its phonons are on average 22.9% of their frequencies, counting none as over 100%, and we trust this perturbation theory only up to 8%. Without four-phonon scattering, whose calculated rates are unsure once they are so high, the mean width would be 11.2%. The fitted force constants give no imaginary phonon.", "The solution itself came to 0.75 W/(m K), as a mean over directions. That and the figures below may be far off, and count as no values. In our tests, crystals that were too anharmonic mostly came out at 0.4 to 0.9 times their measured conductivities, but CuI at 4 times. The force constants were fitted to the forces in 78 randomly displaced supercells, with Born charges found by perturbation theory with r²SCAN.", "By direction, the solution came to 0.75 W/(m K) along a, 0.76 along b and 0.78 along c, and its principal values are 0.56, 0.76 and 0.93. The lowest lies 39° from the normal to b and c.", "The heat capacity is 2.20 MJ/(m³ K). In displacements as large as classical thermal motion's, the cubic forces are 25% of the harmonic ones. The strongest bonds set that figure, which says little of a loosely held atom. Over all the modes, most of which carry little heat, the phonons' widths are on average 22.9% of their frequencies, and would be 11.2% without four-phonon scattering. Four-phonon collisions make 43% of the scattering of those that carry the heat.", "Half of the heat is carried by phonons below 68 cm⁻¹, and nine tenths below 368, in a spectrum that reaches 674 and whose widest gap runs from 391 to 459. Half is carried by free paths of over 0.39 nm, in modes that hold 4.6% of the heat capacity. Half is carried by phonons that are faster than 1.7 km/s, and half by those that live longer than 0.30 ps. These medians follow whichever modes still carry the heat, so more scattering can raise them.", "By frequency, in steps of 100 cm⁻¹ from zero, the shares of the heat are 60, 12, 9, 11, 1 and 6%, with 2% above 600. By branch, counted from the lowest at each wavevector, the first 6 carry 14, 16, 12, 5, 2 and 1%, and the other 48 together 50%.", "These are the 8 modes with the largest shares of the heat on this mesh of 441 wavevectors, each with its number of equivalent wavevectors, its frequency, speed and lifetime, and their joint share: branch 3 at q = (0, 1/7, 0), ×2, 29 cm⁻¹, 4.3 km/s, 3.0 ps, 3.3%; branch 3 at q = (1/7, 0, 0), ×2, 29 cm⁻¹, 4.2 km/s, 2.4 ps, 2.6%; branch 2 at q = (1/7, 1/7, 0), ×4, 24 cm⁻¹, 2.5 km/s, 2.7 ps, 1.7%; branch 1 at q = (0, 1/7, 0), ×2, 10 cm⁻¹, 1.6 km/s, 12 ps, 1.7%; branch 2 at q = (0, 0, 1/9), ×2, 15 cm⁻¹, 2.5 km/s, 4.6 ps, 1.6%; branch 1 at q = (1/7, 0, 0), ×2, 11 cm⁻¹, 1.8 km/s, 7.7 ps, 1.5%; branch 3 at q = (1/7, 0, 1/9), ×2, 30 cm⁻¹, 3.8 km/s, 1.8 ps, 1.2%; branch 2 at q = (0, 1/7, 0), ×2, 15 cm⁻¹, 2.4 km/s, 3.5 ps, 1.1%. The modes nearest Γ also stand for the longer waves that the mesh misses, so their shares, and those of the lowest frequencies, depend on the mesh. The four-phonon rates are sampled at random, so the lifetime and share of a mode that is scattered mostly that way can be far off.", "It would be 24% higher without four-phonon scattering, the same with one isotope of each element, and the same by relaxation times, which treat every collision as resisting the flow. Tunnelling between modes gives 76% of it, or 0.57 W/(m K), which is left out of the shares of the heat above. Our own correction for the longest sound waves, which phono3py's mesh samples poorly, gives 2% of the conductivity. In grains of 100 nm, whose walls scatter every phonon, it is 0.74 W/(m K), or 99% as much. That includes 0.57 W/(m K) of tunnelling, which was calculated again with the walls' scattering added to the modes' widths. Of the heat in those grains, tunnelling aside, half is carried below 72 cm⁻¹ and nine tenths below 370, and the lowest three branches carry 41%. With tunnelling, the conductivity within such a grain is 0.74 W/(m K) along a, 0.75 along b and 0.78 along c. Tunnelling isn't calculated again for the mean values without four-phonon scattering and with one isotope of each element, but is held at 0.57 W/(m K).", "By the fitted force constants, the lowest optical mode at Γ is 40 cm⁻¹, moving the atoms mostly along a, with 54% of its kinetic energy on Ba, 33% on Sb and 14% on O; and the lowest mode of the waves that double the cell, at q = (0, 1/2, 0), is 29 cm⁻¹, moving the atoms mostly along a, with 53% of its kinetic energy on Ba, 36% on Sb and 11% on O. Under 40 cm⁻¹ the fit can be off by tens of cm⁻¹, and can hide a weak instability. A mode can be low because its atoms are heavy, so these shares needn't show which atom is held most loosely.", "At 600 K its phonons are strongly damped. Heat then also shifts their frequencies, which is left out, and can change the value by a third or more.", "A separate calculation of its harmonic spectrum, by frozen waves, found no imaginary mode at its own wavevectors.", "The remaining notes are on the crystal's structure and ground state.", "The crystal lies 52 meV per atom above another structure of this formula, one from the Materials Project in space group Pnma."]}, "run_times": {"this_property": ["Drawing of randomly displaced supercells: 2 s on 4 vCPUs (AMD EPYC).", "r²SCAN single point, 64 runs: from 7 s (90 atoms, 2 k-points) to 28 s (90 atoms, 2×2×2 k-mesh) on 16 vCPUs, summing to 13 min.", "r²SCAN single point, 18 runs: from 17 s (54 atoms, 4 k-points) to 29 s (72 atoms, 2 k-points) on 4 vCPUs, summing to 6.8 min.", "r²SCAN DFPT permittivity and Born charges with their ground state (18 atoms, 48 k-points, further k-points of its own for the field's response): 32 s on 16 vCPUs (AMD EPYC).", "phono3py and FourPhonon, phonon Boltzmann transport with three-phonon scattering and randomly sampled four-phonon processes, after a fit of force constants to given forces (18 atoms, 441 three-phonon q-points): 6.0 min on 16 vCPUs (Intel Xeon).", "Together these used 5.7 vCPU-hours."]}}